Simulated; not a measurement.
{"formula": "ScTi5In2", "space_group": "Amm2", "property": "relaxed structure and formation energy", "method": {"name": "r²SCAN", "program": "dft", "known_error": "On alloys and other crystals with few anions or none in our tests, it missed measured formation enthalpies by 0.05 eV per atom and volumes by 1.5% on average. Its competing phases and elements may have used any of our builds. Put on one zero, their energies agreed within 0.13 meV per atom in nine of ten, but about one magnetic run in fifty ended in another state."}, "notes": ["A learned potential took the relaxation's first steps, and DFT finished it. No distortion of lower symmetry was looked for, except any that an order of spins or orbitals brings, so the crystal may be unstable against one.", "The hull is built from a list of measured and predicted phases of these elements, in the same method. Most of those were relaxed by a learned potential and then loosely by DFT, which in a few left the potential's cell as it was.", "In our tests the cohesive energies of 22 transition metals missed by 0.4 eV per atom on average, and a compound carries its elements' errors in proportion.", "The states at the Fermi level are averaged over about 0.1 eV.", "A label such as Ti1 counts that element's sites, in the structure's order.", "The formation energy is relative to hcp Sc (ferromagnetic in r²SCAN, unlike the real metal; the moments lower that metal by about 40 meV per Sc atom), ω-Ti (lower in r²SCAN than its usual form) and tetragonal In.", "Our list of phases has no other structure of this formula, so none was compared.", "r²SCAN can give a metal moments that are too large, or that the real one lacks, and can choose the wrong order."], "structure": {"cell": {"a": 4.876, "b": 5.913, "c": 10.791}, "sites": [["Sc", "2a", 0, 0, 0], ["Ti", "2b", 0.5, 0, 0.3562], ["Ti", "4d", 0, 0.237, 0.2518], ["Ti", "4e", 0.5, 0.2594, 0.611], ["In", "2a", 0, 0, 0.5122], ["In", "2b", 0.5, 0, 0.8462]], "relaxed_in": "r²SCAN", "before_relaxation": {"source": "a calculated one from the Open Quantum Materials Database", "space_group": "Amm2", "cell": {"a": 4.826, "b": 5.96, "c": 10.406}, "sites": [["Sc", "2a", 0, 0, 0], ["Ti", "2b", 0.5, 0, 0.3292], ["Ti", "4d", 0, 0.2454, 0.2474], ["Ti", "4e", 0.5, 0.2451, 0.5907], ["In", "2a", 0, 0, 0.4994], ["In", "2b", 0.5, 0, 0.8344]]}}, "values": {"formation_energy_eV_per_atom": -0.198, "energy_above_hull_meV_per_atom": 39, "cohesive_energy_eV_per_atom": 4.23, "band_gap_eV": 0.0, "states_at_fermi_level_per_eV_per_atom": 0.6, "unenhanced_sommerfeld_coefficient_mJ_per_K2_per_mol_of_atoms": 1.42, "density_g_per_cm3": 5.49, "volume_Å3_per_atom": 19.44, "magnetic_order": "ferromagnetic", "kind_of_order_is_decided_in_this_method": true, "net_moment_μB_per_formula_unit": 8.05, "dimensions_of_bonding": 3, "is_polar": true, "nearest_neighbours_Å": {"Ti–Ti": 2.8, "Sc–In": 2.95, "Ti–In": 2.96}, "neighbours": {"Sc": "4 In (2 at 2.95 and 2 at 2.96 Å) and 8 Ti (2 at 3.06, 4 at 3.07 and 2 at 3.10 Å) [anticuboctahedron]", "Ti1": "4 In at 2.96 Å and 8 Ti (2 at 3.00, 4 at 3.03 and 2 at 3.15 Å) [anticuboctahedron]", "Ti2": "6 Ti at 2.80 to 3.11 Å, 4 In (1 at 3.02, 2 at 3.07 and 1 at 3.14 Å) and 2 Sc at 3.06 and 3.10 Å [anticuboctahedron]", "Ti3": "6 Ti at 2.84 to 3.15 Å, 4 In (1 at 2.97, 2 at 3.07 and 1 at 3.19 Å) and 2 Sc at 3.07 Å [anticuboctahedron]", "In1": "2 Sc at 2.96 Å and 10 Ti at 2.96 to 3.14 Å [anticuboctahedron]", "In2": "2 Sc at 2.95 Å and 10 Ti at 2.96 to 3.19 Å [anticuboctahedron]"}, "lowest_mixture_of_other_formulas": [{"formula": "Ti3In", "space_group": "I4/mmm", "share_of_atoms": 0.5, "formation_energy_eV_per_atom": -0.197, "structure_is_from": "the Materials Project"}, {"formula": "ScIn", "space_group": "P4/mmm", "share_of_atoms": 0.25, "formation_energy_eV_per_atom": -0.556, "structure_is_from": "the Materials Project"}, {"formula": "Ti", "share_of_atoms": 0.25}], "energy_above_that_mixture_meV_per_atom": 39, "lower_form_from_the_search_of_magnetic_orders": {"space_group": "Pm", "cell": {"a": 5.909, "b": 4.865, "c": 5.99, "beta": 116}, "sites": [["Sc", "1a", 0, 0, 0], ["Ti", "1a", 0.0211, 0, 0.4986], ["Ti", "1a", 0.5052, 0, 0.5041], ["Ti", "1b", 0.3106, 0.5, 0.2293], ["Ti", "1b", 0.3234, 0.5, 0.7142], ["Ti", "1b", 0.8165, 0.5, 0.2162], ["In", "1a", 0.5022, 0, 0.0183], ["In", "1b", 0.8202, 0.5, 0.6966]]}}, "notes_on_the_results": {"notes": ["The search of magnetic orders also led to another form, with space group Pm and 19.34 Å³ per atom, which is 8 meV per atom lower, and which the energy above the hull doesn't count. That form is ferromagnetic, with moments of up to 1.28 μB within atomic spheres.", "Neighbours in that form: Sc has 4 In (1 at 2.92, 2 at 2.94 and 1 at 2.99 Å) and 8 Ti at 2.93 to 3.18 Å [anticuboctahedron]. Ti1 and Ti3 have 6 Ti at 2.85 to 3.12 Å, 2 Sc at 2.93 to 3.06 Å and 4 In at 3.08 to 3.24 Å [anticuboctahedron]. Ti2 and Ti5 have 6 Ti at 2.85 to 3.17 Å, 4 In at 2.87 to 3.12 Å and 2 Sc at 3.12 to 3.18 Å [anticuboctahedron]. Ti4 has 8 Ti at 2.87 to 3.17 Å and 4 In (1 at 2.93, 2 at 2.94 and 1 at 2.98 Å) [anticuboctahedron]. In1 and In2 have 10 Ti at 2.87 to 3.24 Å and 2 Sc at 2.92 to 2.99 Å [anticuboctahedron].", "The other values and the later notes are of the crystal, and not of that form."]}, "run_times": {"relaxation_and_ground_state": ["The learned potential PET-MAD, first guess at the structure, which DFT may not use (8 atoms): 10 s on 4 vCPUs (AMD EPYC).", "r²SCAN single point (8 atoms, 72 k-points, spin-polarised): 34 s on 4 vCPUs (AMD EPYC).", "r²SCAN single point (16 atoms, 96 k-points, spin-polarised, light settings): 2.7 min on 16 vCPUs (AMD EPYC).", "r²SCAN relaxation (8 atoms, 280 k-points, spin-polarised, 4 steps): 2.2 min on 16 vCPUs (AMD EPYC).", "r²SCAN relaxation, 5 runs (spin-polarised): from 18 s (8 atoms, 280 k-points, 7 steps) to 41 s (8 atoms, 240 k-points, 7 steps) on 16 vCPUs (AMD EPYC), summing to 2.7 min.", "r²SCAN single point, 10 runs (8 atoms): from 13 s (192 k-points, light settings) to 48 s (192 k-points, spin-polarised, light settings) on 4 vCPUs (AMD EPYC), summing to 4.4 min.", "r²SCAN single point, 17 runs (spin-polarised): from 10 s (16 atoms, 96 k-points, light settings) to 52 s (8 atoms, 576 k-points) on 16 vCPUs (AMD EPYC), summing to 7.8 min.", "r²SCAN single point with band energies (8 atoms, 576 k-points, bands at 218 k-points, spin-polarised): 36 s on 16 vCPUs (AMD EPYC).", "Together these used 4.6 vCPU-hours."]}}